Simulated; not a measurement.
{"formula": "Na2PbInBr5", "space_group": "Cmc2_1", "property": "orbital make-up of the electronic states", "method": {"name": "r²SCAN+rVV10, with Löwdin's projections of the states", "program": "our DFT code", "known_error": "In our tests on 61 crystals, our DFT code and VASP agreed within 0.05 eV on a centre and 1 point on a share nine times in ten, but another choice of orbitals often changes a share by 10 to 60% of itself, and typically moves a centre by 0.1 eV, or by 0.3 for an early metal's d and 0.7 for a metal's p."}, "notes": ["Our DFT code projects the states on free atoms' orbitals, made orthogonal by Löwdin's method, and our own script averages over energy, so counts and shares are approximate.", "A shell's centre is the mean energy of the middle 80% of its filled states, over all its element's atoms, and its marks are the means around their 10% and 90% points. Its count includes its share of the bonds, so a formally empty shell has one too.", "Energies are from the valence-band top, and states are counted down to −17 eV. A shell may have gaps between its marks, so its centre is a mean and needn't be a level. Weight in a distant band can pull a mark far out, and the centre too.", "The shares of the highest filled and the lowest empty state are means over any states that are degenerate with them. Those within 0.3 eV can differ, since a flatter band nearby can outweigh that state.", "The rest of the states lies in shells that aren't named, such as most elements' outer s, or in no orbital, as between the atoms. Most metals' empty p shells aren't projected on, so their neighbours' counts and shares take in part of that weight.", "These states are calculated without spin–orbit coupling, which would split Br 4p, In 5p and Pb 6p.", "The remaining notes are on the crystal's structure and ground state.", "Without spin–orbit coupling, the gap in r²SCAN+rVV10 of a halide of Tl or Pb is typically about 10% too narrow."], "values": {"filled_shells": {"Pb 6s": {"electrons_per_atom": 2.0, "centre_eV": -6.78, "lower_mark_eV": -8.1, "upper_mark_eV": -0.8}, "Pb 6p": {"electrons_per_atom": 1.4, "centre_eV": null, "lower_mark_eV": null, "upper_mark_eV": -2.1}, "In 5s": {"electrons_per_atom": 1.9, "centre_eV": -2.23, "lower_mark_eV": -4.2, "upper_mark_eV": -0.1}, "In 5p": {"electrons_per_atom": 0.9, "centre_eV": null, "lower_mark_eV": null, "upper_mark_eV": -0.8}, "Br 4p": {"electrons_per_atom": 5.5, "centre_eV": -1.98, "lower_mark_eV": -3.4, "upper_mark_eV": -0.9}}, "shares_within_0.3_eV_of_the_valence_band_top_percent": {"Br 4p": 53, "In 5s": 39, "In 5p": 4, "Pb 6s": 2, "the rest": 2}, "shares_within_0.3_eV_of_the_conduction_band_bottom_percent": {"In 5p": 72, "Br 4p": 11, "Pb 6p": 8, "In 5s": 1, "the rest": 8}, "shares_of_the_highest_filled_state_percent": {"Br 4p": 50, "In 5s": 45, "In 5p": 3, "Pb 6p": 1, "the rest": 1}, "shares_of_the_lowest_empty_state_percent": {"In 5p": 73, "Br 4p": 10, "Pb 6p": 8, "the rest": 9}}, "structure": {"cell": {"a": 4.153, "b": 18.245, "c": 15.502}, "sites": [["Na", "4a", 0, 0.0184, 0], ["Na", "4a", 0, 0.1634, 0.417], ["Pb", "4a", 0, 0.2904, 0.6166], ["In", "4a", 0, 0.4179, 0.2458], ["Br", "4a", 0, 0.1241, 0.6033], ["Br", "4a", 0, 0.2056, 0.9686], ["Br", "4a", 0, 0.2299, 0.2517], ["Br", "4a", 0, 0.4496, 0.6271], ["Br", "4a", 0, 0.447, 0.8956]], "relaxed_in": "r²SCAN+rVV10", "starting_structure": "a calculated one from the Alexandria database"}, "ground_state": {"method": "r²SCAN+rVV10", "program": "our DFT code", "energy_above_hull_meV_per_atom": 80, "magnetic_order": "none"}, "notes_on_the_results": {"notes": ["Part of Pb 6p lies far down, among the s bands, which pull its lower mark down to −14.3 eV, and can pull its centre too, which comes out at −4.20 eV, so neither is given as a value.", "Part of In 5p lies far down, among the s bands, which pull its lower mark down to −14.3 eV, and can pull its centre too, which comes out at −3.80 eV, so neither is given as a value."]}, "run_times": {"this_property": ["Our DFT code, r²SCAN+rVV10 single point with density of states (18 atoms, 108 k-points, 784-point k-mesh for the density of states): 2.9 min on 16 vCPUs (Intel Xeon)."]}}